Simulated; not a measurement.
{"formula": "V2OF8", "space_group": "P2/c", "property": "spin–orbit splittings at the band edges", "method": {"name": "r²SCAN with spin–orbit coupling", "program": "dft", "known_error": "In our tests on 11 semiconductors with no atom heavier than tellurium, r²SCAN's split-off energies were typically 5% under the measured ones (in Carrier and Wei, arXiv:cond-mat/0403409), while its gaps are usually too narrow, and its spin splittings have had only one test against measurement (Sakano et al., arXiv:1205.3005)."}, "notes": ["The bands, and so the gap, were made self-consistent with spin–orbit coupling, with no atom moved.", "The crystal has an inversion, which with time reversal keeps every level twofold, so no band's spins are split.", "Coordinates of k are in the reciprocal axes of the conventional cell.", "The remaining notes are on the crystal's structure and ground state.", "In our tests on thirteen oxides of pentavalent V, the gap in r²SCAN was from 13% narrower than the measured one to 30% wider, and more often wider."], "caution": "The crystal's structure or ground state is in some doubt; see the notes after the results.", "structure": {"cell": {"a": 8.255, "b": 4.907, "c": 14.493, "beta": 105.98}, "sites": [["V", "4g", 0.0393, 0.0681, 0.1565], ["V", "4g", 0.4208, 0.2345, 0.621], ["O", "4g", 0.1965, 0.0718, 0.6287], ["F", "2e", 0, 0.8005, 0.25], ["F", "2f", 0.5, 0.9285, 0.25], ["F", "4g", 0.0202, 0.3793, 0.1004], ["F", "4g", 0.1313, 0.0836, 0.9235], ["F", "4g", 0.1516, 0.2122, 0.2742], ["F", "4g", 0.3266, 0.3611, 0.5103], ["F", "4g", 0.3552, 0.4968, 0.6818], ["F", "4g", 0.3809, 0.3487, 0.8664], ["F", "4g", 0.4511, 0.0915, 0.0831]], "relaxed_in": "r²SCAN+rVV10", "starting_structure": "a calculated one from the Materials Project"}, "values": {"r²SCAN_gap_without_the_coupling_eV": 2.7, "r²SCAN_gap_with_the_coupling_eV": 2.7, "valence_top_at": "zone-boundary point k = (0, 0.5, 0)", "conduction_bottom_at": "zone-boundary point k = (0.5, 0.5, 0)", "valence_spin_splitting_meV": 0, "valence_spin_splitting_coefficient_α_eV_Å": 0, "conduction_spin_splitting_meV": 0, "conduction_spin_splitting_coefficient_α_eV_Å": 0}, "ground_state": {"method": "r²SCAN+rVV10", "program": "dft", "energy_above_hull_meV_per_atom": 18, "magnetic_order": "none"}, "notes_on_the_results": {"notes": ["Without the coupling, neither edge is a threefold level that lies clear of the other bands, so no split-off energy is given.", "The remaining notes are on the crystal's structure and ground state.", "The crystal's relaxation moved far from the starting structure."]}, "run_times": {"this_property": ["r²SCAN single point (44 atoms, 18 k-points): 25 s on 4 vCPUs (Intel Xeon 6975P-C).", "r²SCAN single point (44 atoms, 80 k-points): 16 s on 16 vCPUs (AMD EPYC).", "r²SCAN single point with band energies, 2 runs (44 atoms, 18 k-points): 26 s (bands at 69 k-points) and 27 s (bands at 55 k-points) on 16 vCPUs (AMD EPYC).", "r²SCAN+SOC single point with band energies (44 atoms, 18 k-points, with a search for the band edges over many further k-points): 39 s on 16 vCPUs (AMD EPYC).", "Together these used 30 vCPU-minutes."]}}